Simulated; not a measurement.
{"material": "amorphous Ta₀.₇Y₀.₃O₂.₂ on SiGe", "family": "amorphous insulators on silicon, germanium and other cubic channels", "design": {"channel": "SiGe", "host": "Ta", "guest": "Y", "share": 0.3, "nitrogen": 0}, "what": "one periodic stack of amorphous Ta₀.₇Y₀.₃O₂.₂ and SiGe(001), with two interfaces", "formula": "Ta25Y11Ge44O95Si44", "method": "A stack is periodic, with two abrupt interfaces on SiGe(001), and has no native oxide, interlayer, hydrogen or fixed charge. The insulator has just enough extra anions to take the electrons of the faces' cut bonds. The channel is an unstrained, ordered cell of eight atoms, and not a random alloy. The insulator was melted and quenched between the faces by the learned potential PET-MAD, with every mass set to 25 u, under restraints that keep the channel whole, its back bonds free of anions, the anions apart and the film unpolarised. Then r²SCAN relaxed it for up to about eight steps at one k-point, with the channel's inner planes held, and lined up the two sides by the potentials at their atoms. The insulator's edges are medians over 6 cells of the glass alone, which PET-MAD quenched and r²SCAN relaxed. They are from PBE0 with 1/ε∞ of exact exchange, in one snapshot of PET-MAD's zero-point and 300 K vibrations. The channel's edges are HSE06's at r²SCAN's lattice, with the valence edge raised as spin–orbit coupling raises r²SCAN's. The code is our DFT code, but for the channel's lattice and spin–orbit shift and the glass's ε∞, which are VASP's.", "check_against_measurements": {"summary": "This method failed its check, against internal photoemission from one group on 12 channels and photoemission from seven groups on silicon. Between channels, a change in the insulator's conduction edge over the channel's valence edge was 0.68 eV off (root mean square), where 0.5 was allowed and predicting no change gives 0.70. A change of insulator was 0.69 eV off for electrons, against 0.64, and 0.87 for holes, against 0.92. Without silica, both were about twice as far off as predicting no change. Against internal photoemission, the conduction edges of insulators other than silica lay 0.5 eV too low on silicon, on average, and 0.5 eV too high on germanium. Barriers for holes were 0.7 eV too high on average, and Al₂O₃'s and HfO₂'s on silicon 0.9 to 2.3 eV too high. Nine of the alloy channels weren't compared, SiGe among them. The channel's gap, which the barrier for electrons subtracts, is unchecked, as are the density, the permittivity and the bonds.", "properties": {}}, "caveats": ["The potential feels no long-range field, and it sets where the ions near the interface end up, and so the interface's dipole. Melting eight pairs again in r²SCAN moved their mean barriers by up to 0.7 eV, and the standard errors leave that out.", "A stack has a gap if r²SCAN gives it over 0.3 eV at its one k-point. The others are averaged in, and the mean is unsound if they are the majority.", "By our own rule, a cell is partly crystallised if its cations' strongest Bragg peak is over half a perfect crystal's. Glassy ones have 0.15 to 0.4 of it, and some lie between.", "The hybrid's gaps of these glasses can miss those of real films by about 2 eV either way. Silica's is 9.9 eV against a measured 8.9 (Afanas'ev and Stesmans, 2000)."], "this_stack": {"electron_barrier_ev": 0.97, "hole_barrier_ev": 4.007, "r2scan_gap_at_one_k_point_ev": 1.073}, "mean_of_all_stacks": {"electron_barrier_ev": 1.37, "hole_barrier_ev": 3.604, "percent_with_a_gap": 100.0}, "partly_crystallised": false, "strongest_bragg_peak_of_the_cations": 0.244, "mean_atom_of_the_channel_faces": {"bonds_to_insulator_anions": 2.062, "bonds_to_insulator_cations": 0.0, "bonds_along_the_face": 0.0, "share_with_under_four_bonds": 0.0}, "largest_force_left_ev_angstrom": 0.14, "quench_ps": 14.1, "structure_from_learned_potential": {"lattice_angstrom": [[11.106, 0.0, 0.0], [0.0, 11.106, 0.0], [0.0, 0.0, 32.497]], "sites_fractional": [["Si", 0.9658, 0.9733, 0.4321], ["Ge", 0.2843, 0.2784, 0.4271], ["Si", 0.0273, 0.5128, 0.4299], ["Ge", 0.2396, 0.7391, 0.4247], ["Si", 0.5173, 0.9958, 0.4276], ["Ge", 0.7191, 0.2134, 0.4306], ["Si", 0.4743, 0.5055, 0.4313], ["Ge", 0.7735, 0.746, 0.4211], ["Si", 0.1235, 0.3714, 0.386], ["Ge", 0.3884, 0.1217, 0.3864], ["Si", 0.1141, 0.8817, 0.3875], ["Ge", 0.3775, 0.6248, 0.381], ["Si", 0.6161, 0.3786, 0.3917], ["Ge", 0.8709, 0.1155, 0.3858], ["Si", 0.6261, 0.8678, 0.3832], ["Ge", 0.8936, 0.6115, 0.3818], ["Si", 0.9999, 0.2451, 0.3441], ["Ge", 0.2461, 0.0038, 0.3446], ["Si", 0.007, 0.751, 0.3416], ["Ge", 0.2433, 0.4976, 0.3414], ["Si", 0.5056, 0.2534, 0.3435], ["Ge", 0.7454, 0.9976, 0.3409], ["Si", 0.5033, 0.7492, 0.3409], ["Ge", 0.7446, 0.4951, 0.3444], ["Si", 0.1223, 0.125, 0.299], ["Ge", 0.3778, 0.375, 0.299], ["Si", 0.1223, 0.625, 0.299], ["Ge", 0.3778, 0.875, 0.299], ["Si", 0.6223, 0.125, 0.299], ["Ge", 0.8778, 0.375, 0.299], ["Si", 0.6223, 0.625, 0.299], ["Ge", 0.8778, 0.875, 0.299], ["Si", 0.0027, 0.0, 0.2563], ["Ge", 0.2472, 0.25, 0.2563], ["Si", 0.0027, 0.5, 0.2563], ["Ge", 0.2472, 0.75, 0.2563], ["Si", 0.5027, 0.0, 0.2563], ["Ge", 0.7472, 0.25, 0.2563], ["Si", 0.5027, 0.5, 0.2563], ["Ge", 0.7472, 0.75, 0.2563], ["Si", 0.1223, 0.375, 0.2136], ["Ge", 0.3778, 0.125, 0.2136], ["Si", 0.1223, 0.875, 0.2136], ["Ge", 0.3778, 0.625, 0.2136], ["Si", 0.6223, 0.375, 0.2136], ["Ge", 0.8778, 0.125, 0.2136], ["Si", 0.6223, 0.875, 0.2136], ["Ge", 0.8778, 0.625, 0.2136], ["Si", 0.0027, 0.25, 0.1709], ["Ge", 0.2472, 0.0, 0.1709], ["Si", 0.0027, 0.75, 0.1709], ["Ge", 0.2472, 0.5, 0.1709], ["Si", 0.5027, 0.25, 0.1709], ["Ge", 0.7472, 0.0, 0.1709], ["Si", 0.5027, 0.75, 0.1709], ["Ge", 0.7472, 0.5, 0.1709], ["Si", 0.1223, 0.125, 0.1282], ["Ge", 0.3778, 0.375, 0.1282], ["Si", 0.1223, 0.625, 0.1282], ["Ge", 0.3778, 0.875, 0.1282], ["Si", 0.6223, 0.125, 0.1282], ["Ge", 0.8778, 0.375, 0.1282], ["Si", 0.6223, 0.625, 0.1282], ["Ge", 0.8778, 0.875, 0.1282], ["Si", 0.9966, 0.0048, 0.0843], ["Ge", 0.2487, 0.2458, 0.0866], ["Si", 0.0096, 0.4959, 0.0846], ["Ge", 0.2496, 0.744, 0.0827], ["Si", 0.5062, 0.9941, 0.0864], ["Ge", 0.7514, 0.2501, 0.0866], ["Si", 0.499, 0.507, 0.0855], ["Ge", 0.7517, 0.7494, 0.0849], ["Si", 0.1323, 0.3683, 0.0412], ["Ge", 0.3827, 0.1205, 0.0468], ["Si", 0.1131, 0.8701, 0.0448], ["Ge", 0.3926, 0.6315, 0.0352], ["Si", 0.6234, 0.3772, 0.0483], ["Ge", 0.8839, 0.1442, 0.039], ["Si", 0.6266, 0.8786, 0.0416], ["Ge", 0.897, 0.6349, 0.0445], ["Si", 0.0373, 0.2373, 0.9925], ["Ge", 0.2342, 0.0108, 0.0069], ["Si", 0.0061, 0.7624, 0.9918], ["Ge", 0.3017, 0.4471, 0.0001], ["Si", 0.5069, 0.249, 0.0081], ["Ge", 0.713, 0.0508, 0.0028], ["Si", 0.5498, 0.738, 0.9928], ["Ge", 0.7444, 0.5153, 0.0091], ["Ta", 0.4377, 0.0743, 0.7393], ["O", 0.0067, 0.0379, 0.4731], ["Y", 0.9564, 0.8235, 0.8254], ["O", 0.3382, 0.8926, 0.8809], ["Ta", 0.7285, 0.0667, 0.8467], ["O", 0.2842, 0.7564, 0.8077], ["O", 0.5367, 0.7985, 0.949], ["O", 0.4218, 0.7494, 0.5497], ["O", 0.9905, 0.5534, 0.9032], ["O", 0.8188, 0.3548, 0.6723], ["O", 0.792, 0.2455, 0.4758], ["Ta", 0.6784, 0.7774, 0.6228], ["O", 0.2814, 0.7363, 0.4788], ["Ta", 0.4657, 0.7628, 0.4937], ["O", 0.5156, 0.7271, 0.6343], ["O", 0.2925, 0.9855, 0.7249], ["O", 0.6099, 0.829, 0.5053], ["O", 0.2062, 0.7726, 0.7303], ["Y", 0.8011, 0.7909, 0.5148], ["O", 0.4099, 0.2592, 0.8528], ["O", 0.1119, 0.8261, 0.8714], ["Y", 0.9647, 0.4861, 0.6429], ["O", 0.7736, 0.9482, 0.7223], ["O", 0.0795, 0.9133, 0.6077], ["Y", 0.0374, 0.2158, 0.8847], ["O", 0.1164, 0.3728, 0.6166], ["Ta", 0.1439, 0.5027, 0.8111], ["O", 0.6006, 0.1582, 0.9842], ["O", 0.2616, 0.7062, 0.6574], ["O", 0.1949, 0.5816, 0.8633], ["O", 0.0097, 0.2829, 0.9463], ["O", 0.0856, 0.9281, 0.7907], ["O", 0.9934, 0.7353, 0.5321], ["O", 0.8582, 0.1478, 0.8679], ["O", 0.2567, 0.7129, 0.9244], ["O", 0.8167, 0.1272, 0.644], ["O", 0.838, 0.4204, 0.5975], ["O", 0.387, 0.5517, 0.6058], ["O", 0.7991, 0.1994, 0.5722], ["Ta", 0.2207, 0.2693, 0.5307], ["O", 0.6106, 0.1549, 0.6067], ["O", 0.9789, 0.6672, 0.622], ["O", 0.5442, 0.4717, 0.6857], ["O", 0.3419, 0.9035, 0.6178], ["Y", 0.6128, 0.7839, 0.8868], ["O", 0.5966, 0.3877, 0.6113], ["O", 0.0598, 0.8597, 0.953], ["O", 0.735, 0.6283, 0.892], ["O", 0.2865, 0.4623, 0.679], ["Y", 0.1466, 0.5959, 0.5084], ["O", 0.9502, 0.1378, 0.7137], ["O", 0.7139, 0.662, 0.6686], ["O", 0.3279, 0.1842, 0.5641], ["Ta", 0.0546, 0.7647, 0.5854], ["O", 0.0757, 0.6391, 0.9761], ["O", 0.0159, 0.0288, 0.9107], ["O", 0.4986, 0.6081, 0.4676], ["O", 0.0668, 0.2263, 0.5427], ["Ta", 0.2351, 0.8874, 0.7733], ["O", 0.1303, 0.1251, 0.9895], ["O", 0.7366, 0.7143, 0.5767], ["O", 0.5991, 0.996, 0.8767], ["O", 0.4263, 0.6236, 0.7265], ["Y", 0.9069, 0.1508, 0.5165], ["Ta", 0.1475, 0.5863, 0.9264], ["Ta", 0.6857, 0.8679, 0.7707], ["Ta", 0.4538, 0.4348, 0.6379], ["O", 0.5702, 0.432, 0.8064], ["O", 0.6247, 0.807, 0.8184], ["O", 0.6105, 0.0943, 0.447], ["Ta", 0.193, 0.3061, 0.6597], ["O", 0.0126, 0.9085, 0.6906], ["O", 0.3706, 0.2877, 0.6391], ["Y", 0.4236, 0.0969, 0.6155], ["O", 0.2044, 0.6946, 0.574], ["O", 0.1975, 0.1374, 0.6578], ["O", 0.6351, 0.6202, 0.9901], ["O", 0.3495, 0.0044, 0.7976], ["O", 0.4117, 0.3351, 0.9832], ["O", 0.8691, 0.791, 0.9717], ["O", 0.0608, 0.3496, 0.6955], ["O", 0.3783, 0.4028, 0.446], ["Ta", 0.4322, 0.3441, 0.8058], ["Ta", 0.6101, 0.6128, 0.7111], ["O", 0.6046, 0.9257, 0.6004], ["O", 0.7779, 0.0169, 0.953], ["Y", 0.4104, 0.0645, 0.8579], ["Ta", 0.8802, 0.0008, 0.6849], ["Ta", 0.8954, 0.2953, 0.7203], ["O", 0.5709, 0.0004, 0.7638], ["O", 0.8027, 0.903, 0.6365], ["Ta", 0.7392, 0.0376, 0.5968], ["O", 0.4389, 0.9038, 0.4568], ["O", 0.7619, 0.2505, 0.7495], ["Ta", 0.8979, 0.5948, 0.7555], ["O", 0.233, 0.436, 0.5311], ["O", 0.1305, 0.6206, 0.4368], ["O", 0.7892, 0.4505, 0.9603], ["O", 0.9569, 0.5972, 0.7049], ["O", 0.007, 0.6217, 0.8046], ["O", 0.4203, 0.235, 0.7599], ["O", 0.2344, 0.4611, 0.9483], ["Ta", 0.8961, 0.9184, 0.9313], ["O", 0.2138, 0.0935, 0.8836], ["O", 0.1729, 0.5359, 0.7523], ["O", 0.0084, 0.4792, 0.4771], ["Y", 0.1911, 0.9287, 0.6655], ["Ta", 0.1787, 0.943, 0.91], ["O", 0.6002, 0.7705, 0.7323], ["Ta", 0.3619, 0.7355, 0.6061], ["Y", 0.744, 0.3531, 0.8052], ["O", 0.2414, 0.2203, 0.4753], ["Ta", 0.3089, 0.7281, 0.8651], ["O", 0.7245, 0.5485, 0.748], ["O", 0.8367, 0.752, 0.7717], ["O", 0.8301, 0.8633, 0.8822], ["O", 0.804, 0.9684, 0.8064], ["O", 0.3127, 0.4584, 0.8073], ["O", 0.4579, 0.6695, 0.869], ["Ta", 0.7454, 0.2982, 0.6167], ["O", 0.8158, 0.9794, 0.5486], ["O", 0.0858, 0.3632, 0.8326], ["O", 0.8678, 0.8679, 0.446], ["O", 0.7543, 0.6681, 0.4667], ["Ta", 0.2697, 0.615, 0.7103], ["O", 0.2799, 0.9603, 0.9576], ["O", 0.9165, 0.4189, 0.7663], ["O", 0.4746, 0.0895, 0.6855], ["Ta", 0.8291, 0.5037, 0.9072], ["O", 0.6424, 0.1883, 0.8232], ["O", 0.8202, 0.3894, 0.8668]]}, "structure_after_r2scan": {"lattice_angstrom": [[11.106, 0.0, 0.0], [0.0, 11.106, 0.0], [0.0, 0.0, 32.497]], "sites_fractional": [["Si", 0.9628, 0.9755, 0.4304], ["Ge", 0.2819, 0.2787, 0.4251], ["Si", 0.0247, 0.5123, 0.4273], ["Ge", 0.2356, 0.7382, 0.4224], ["Si", 0.5172, 0.9968, 0.4257], ["Ge", 0.7169, 0.2151, 0.4294], ["Si", 0.4706, 0.5042, 0.4288], ["Ge", 0.7718, 0.7497, 0.4192], ["Si", 0.1214, 0.3691, 0.3854], ["Ge", 0.3862, 0.1228, 0.3858], ["Si", 0.1125, 0.8823, 0.3873], ["Ge", 0.3757, 0.6266, 0.3795], ["Si", 0.6154, 0.3783, 0.3915], ["Ge", 0.8682, 0.118, 0.3851], ["Si", 0.6247, 0.8682, 0.3823], ["Ge", 0.8906, 0.6141, 0.3809], ["Si", 0.9984, 0.2444, 0.343], ["Ge", 0.2453, 0.0027, 0.3439], ["Si", 0.0068, 0.751, 0.341], ["Ge", 0.2417, 0.4961, 0.3407], ["Si", 0.5051, 0.2534, 0.343], ["Ge", 0.7452, 0.9971, 0.3401], ["Si", 0.5031, 0.7498, 0.3398], ["Ge", 0.7434, 0.4944, 0.3436], ["Si", 0.1223, 0.125, 0.299], ["Ge", 0.3778, 0.375, 0.299], ["Si", 0.1223, 0.625, 0.299], ["Ge", 0.3778, 0.875, 0.299], ["Si", 0.6223, 0.125, 0.299], ["Ge", 0.8778, 0.375, 0.299], ["Si", 0.6223, 0.625, 0.299], ["Ge", 0.8778, 0.875, 0.299], ["Si", 0.0027, 0.0, 0.2563], ["Ge", 0.2472, 0.25, 0.2563], ["Si", 0.0027, 0.5, 0.2563], ["Ge", 0.2472, 0.75, 0.2563], ["Si", 0.5027, 0.0, 0.2563], ["Ge", 0.7472, 0.25, 0.2563], ["Si", 0.5027, 0.5, 0.2563], ["Ge", 0.7472, 0.75, 0.2563], ["Si", 0.1223, 0.375, 0.2136], ["Ge", 0.3778, 0.125, 0.2136], ["Si", 0.1223, 0.875, 0.2136], ["Ge", 0.3778, 0.625, 0.2136], ["Si", 0.6223, 0.375, 0.2136], ["Ge", 0.8778, 0.125, 0.2136], ["Si", 0.6223, 0.875, 0.2136], ["Ge", 0.8778, 0.625, 0.2136], ["Si", 0.0027, 0.25, 0.1709], ["Ge", 0.2472, 0.0, 0.1709], ["Si", 0.0027, 0.75, 0.1709], ["Ge", 0.2472, 0.5, 0.1709], ["Si", 0.5027, 0.25, 0.1709], ["Ge", 0.7472, 0.0, 0.1709], ["Si", 0.5027, 0.75, 0.1709], ["Ge", 0.7472, 0.5, 0.1709], ["Si", 0.1223, 0.125, 0.1282], ["Ge", 0.3778, 0.375, 0.1282], ["Si", 0.1223, 0.625, 0.1282], ["Ge", 0.3778, 0.875, 0.1282], ["Si", 0.6223, 0.125, 0.1282], ["Ge", 0.8778, 0.375, 0.1282], ["Si", 0.6223, 0.625, 0.1282], ["Ge", 0.8778, 0.875, 0.1282], ["Si", 0.9956, 0.0065, 0.0842], ["Ge", 0.2456, 0.2478, 0.0865], ["Si", 0.0063, 0.5002, 0.0844], ["Ge", 0.2474, 0.7461, 0.0826], ["Si", 0.5019, 0.9966, 0.0864], ["Ge", 0.7505, 0.2516, 0.0868], ["Si", 0.4977, 0.508, 0.0858], ["Ge", 0.7495, 0.7516, 0.0847], ["Si", 0.1277, 0.3706, 0.0408], ["Ge", 0.3799, 0.1239, 0.0461], ["Si", 0.1138, 0.8758, 0.0435], ["Ge", 0.3866, 0.6294, 0.0353], ["Si", 0.6226, 0.3793, 0.0485], ["Ge", 0.8816, 0.1449, 0.0385], ["Si", 0.6207, 0.8792, 0.0415], ["Ge", 0.8935, 0.6372, 0.0426], ["Si", 0.0324, 0.2412, 0.9923], ["Ge", 0.2312, 0.0188, 0.005], ["Si", 0.0039, 0.7682, 0.9925], ["Ge", 0.2993, 0.4458, 0.0006], ["Si", 0.5058, 0.2527, 0.0086], ["Ge", 0.7084, 0.052, 0.0044], ["Si", 0.5411, 0.735, 0.9946], ["Ge", 0.7396, 0.5179, 0.009], ["Ta", 0.4336, 0.0768, 0.7366], ["O", 0.0031, 0.0402, 0.4717], ["Y", 0.9573, 0.8244, 0.823], ["O", 0.3214, 0.909, 0.8781], ["Ta", 0.7155, 0.0258, 0.848], ["O", 0.2626, 0.7548, 0.8068], ["O", 0.5207, 0.7901, 0.9499], ["O", 0.4098, 0.7459, 0.5471], ["O", 0.9872, 0.5703, 0.9064], ["O", 0.8013, 0.3441, 0.6744], ["O", 0.789, 0.2459, 0.4751], ["Ta", 0.6678, 0.7786, 0.6199], ["O", 0.2763, 0.7363, 0.4767], ["Ta", 0.46, 0.7609, 0.4908], ["O", 0.5063, 0.7276, 0.63], ["O", 0.2889, 0.9881, 0.7226], ["O", 0.6028, 0.8241, 0.5059], ["O", 0.2023, 0.7792, 0.7271], ["Y", 0.7949, 0.7885, 0.5127], ["O", 0.3987, 0.2566, 0.852], ["O", 0.1012, 0.8389, 0.8723], ["Y", 0.9541, 0.4783, 0.6458], ["O", 0.7685, 0.9258, 0.7185], ["O", 0.0735, 0.9022, 0.6062], ["Y", 0.0137, 0.2272, 0.8839], ["O", 0.1023, 0.3659, 0.6183], ["Ta", 0.1511, 0.5104, 0.8115], ["O", 0.5998, 0.1615, 0.9846], ["O", 0.2472, 0.7055, 0.6541], ["O", 0.1906, 0.5902, 0.8637], ["O", 0.9984, 0.2893, 0.9466], ["O", 0.084, 0.9339, 0.7879], ["O", 0.9846, 0.7301, 0.5317], ["O", 0.8352, 0.1462, 0.857], ["O", 0.2604, 0.7163, 0.9236], ["O", 0.8125, 0.1244, 0.642], ["O", 0.8278, 0.4177, 0.5998], ["O", 0.3811, 0.5492, 0.606], ["O", 0.7916, 0.1999, 0.5711], ["Ta", 0.2189, 0.2685, 0.5286], ["O", 0.6045, 0.1534, 0.6054], ["O", 0.972, 0.6547, 0.6224], ["O", 0.5321, 0.4708, 0.6868], ["O", 0.3351, 0.9006, 0.6151], ["Y", 0.6054, 0.7799, 0.8909], ["O", 0.5851, 0.382, 0.6137], ["O", 0.0525, 0.8773, 0.9545], ["O", 0.7312, 0.6235, 0.8879], ["O", 0.2748, 0.4599, 0.6785], ["Y", 0.1414, 0.5936, 0.5058], ["O", 0.9337, 0.1294, 0.714], ["O", 0.6991, 0.6785, 0.6705], ["O", 0.3276, 0.1841, 0.5616], ["Ta", 0.0454, 0.7534, 0.5851], ["O", 0.0864, 0.6523, 0.9769], ["O", 0.9956, 0.0408, 0.9101], ["O", 0.4957, 0.6074, 0.4652], ["O", 0.066, 0.2244, 0.5414], ["Ta", 0.2335, 0.8905, 0.772], ["O", 0.1264, 0.1308, 0.9862], ["O", 0.7312, 0.7104, 0.5755], ["O", 0.5935, 0.9915, 0.8883], ["O", 0.415, 0.6325, 0.7212], ["Y", 0.9044, 0.1521, 0.5149], ["Ta", 0.1491, 0.5915, 0.9279], ["Ta", 0.6881, 0.8702, 0.7695], ["Ta", 0.4406, 0.4317, 0.6394], ["O", 0.5852, 0.4021, 0.8125], ["O", 0.625, 0.8677, 0.8246], ["O", 0.611, 0.0935, 0.4457], ["Ta", 0.1814, 0.2999, 0.6609], ["O", 0.0064, 0.9062, 0.687], ["O", 0.3563, 0.2851, 0.6381], ["Y", 0.4162, 0.0962, 0.6129], ["O", 0.1951, 0.6856, 0.5722], ["O", 0.1855, 0.1321, 0.657], ["O", 0.6345, 0.6239, 0.9887], ["O", 0.354, 0.0012, 0.7954], ["O", 0.4119, 0.3387, 0.9826], ["O", 0.87, 0.7813, 0.9673], ["O", 0.0467, 0.3402, 0.6971], ["O", 0.3725, 0.4046, 0.4443], ["Ta", 0.4333, 0.3421, 0.8065], ["Ta", 0.6006, 0.6129, 0.7112], ["O", 0.5985, 0.9262, 0.597], ["O", 0.7722, 0.0124, 0.9543], ["Y", 0.4256, 0.0653, 0.8565], ["Ta", 0.8727, 0.9946, 0.6824], ["Ta", 0.8789, 0.287, 0.7223], ["O", 0.5683, 0.9906, 0.7529], ["O", 0.7964, 0.9029, 0.6331], ["Ta", 0.7348, 0.0377, 0.5939], ["O", 0.4388, 0.9036, 0.4551], ["O", 0.751, 0.2342, 0.7528], ["Ta", 0.8845, 0.5803, 0.7588], ["O", 0.2283, 0.4349, 0.5295], ["O", 0.1292, 0.6183, 0.4346], ["O", 0.7855, 0.4564, 0.9594], ["O", 0.946, 0.5866, 0.7083], ["O", 0.0034, 0.6177, 0.804], ["O", 0.4179, 0.2362, 0.7599], ["O", 0.2331, 0.463, 0.9484], ["Ta", 0.8887, 0.9183, 0.931], ["O", 0.191, 0.1121, 0.8818], ["O", 0.1724, 0.5401, 0.7519], ["O", 0.0046, 0.4801, 0.4748], ["Y", 0.1878, 0.9215, 0.6642], ["Ta", 0.1645, 0.9662, 0.9092], ["O", 0.5915, 0.7478, 0.7468], ["Ta", 0.3521, 0.7322, 0.6023], ["Y", 0.7481, 0.2985, 0.8157], ["O", 0.2398, 0.2192, 0.4737], ["Ta", 0.2981, 0.7436, 0.8652], ["O", 0.7153, 0.5391, 0.7442], ["O", 0.8204, 0.7382, 0.7761], ["O", 0.8202, 0.8745, 0.8795], ["O", 0.8155, 0.9635, 0.8014], ["O", 0.3223, 0.4668, 0.8069], ["O", 0.4509, 0.6913, 0.8634], ["Ta", 0.7348, 0.2938, 0.6172], ["O", 0.8103, 0.9802, 0.5459], ["O", 0.0908, 0.3707, 0.8305], ["O", 0.8638, 0.8711, 0.4447], ["O", 0.7507, 0.6703, 0.4646], ["Ta", 0.2581, 0.6188, 0.7077], ["O", 0.2747, 0.9744, 0.9541], ["O", 0.9001, 0.4058, 0.7693], ["O", 0.4636, 0.0988, 0.6825], ["Ta", 0.8312, 0.5074, 0.9074], ["O", 0.6122, 0.1382, 0.8242], ["O", 0.8436, 0.3814, 0.8703]]}, "definitions": "The barrier for holes is the channel's valence edge less the insulator's, and that for electrons is the insulator's conduction edge less the channel's. By our own rule, the glass's valence edge passes over one filled level for every 20 anions, which in oxides usually puts it 0.2 to 0.7 eV under the highest, and with nitrogen can put it further. Its conduction edge passes over up to as many empty levels that are spread over fewer than ten atoms.", "run_times": ["r²SCAN and HSE06 on the channel's crystal in our DFT code (8 atoms): 40 s on 16 vCPUs (AMD EPYC).", "melt, quench and vibrations of the glass with PET-MAD, 6 runs (96 atoms): 1,650 to 1,811 s each on 4 vCPUs (AMD EPYC).", "r²SCAN relaxation of the glass in our DFT code, 6 runs (96 atoms): 253 to 549 s each on 16 vCPUs (AMD EPYC, Intel Xeon).", "levels of the glass in our DFT code, once with HSE06 and twice with dielectric-dependent PBE0, 6 runs (96 atoms): 205 to 773 s each on 16 vCPUs (AMD EPYC, Intel Xeon).", "melt and quench of the insulator on the channel with PET-MAD, 10 runs (219 atoms): 651 to 1,032 s each on 16 vCPUs (AMD EPYC, Intel Xeon).", "r²SCAN relaxation of the stack in our DFT code, 10 runs (219 atoms): 188 to 1,100 s each on 16 vCPUs (AMD EPYC, Intel Xeon)."]}